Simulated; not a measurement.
{"formula": "LiB3O5", "space_group": "Pna2_1", "property": "relaxed structure and ground state", "method": {"name": "r²SCAN0", "program": "dft", "in_general": "The crystal is relaxed with density functional theory in a plane-wave PAW code, using r²SCAN0, a hybrid of r²SCAN with a quarter of exact exchange, with spin. DFT starts from a learned potential's guess (PET-MAD or PET-OMat) where that lies near the starting structure, and from the starting structure too where the guess goes far. A few collinear magnetic orders are tried wherever a moment survives, and the relaxation keeps the starting symmetry unless such an order lowers it. All this is at 0 K, for perfectly ordered crystals, without zero-point energy, spin–orbit coupling, a Hubbard U or long-range dispersion forces. Here r²SCAN relaxes each crystal first and searches its magnetic orders. r²SCAN0 then relaxes it again on a coarser k-mesh, and its energy is corrected to the usual mesh by the change that r²SCAN shows between the two. In HSE06, where we tested it, that leaves an error of about 2 meV per atom in an insulator, and up to 20 in a metal. Where both functionals give a crystal no moments and a gap of over 0.15 eV, and r²SCAN shows that the coarser mesh displaces its structure, that is corrected in the same way."}, "structure": {"cell": {"a": 8.334, "b": 7.305, "c": 5.16}, "sites": [["Li", "4a", 0.0826, 0.0684, 0], ["B", "4a", 0.0096, 0.6649, 0.1367], ["B", "4a", 0.1574, 0.7483, 0.7585], ["B", "4a", 0.195, 0.4419, 0.9402], ["O", "4a", 0.0593, 0.7985, 0.9628], ["O", "4a", 0.0856, 0.5034, 0.1407], ["O", "4a", 0.1161, 0.294, 0.7933], ["O", "4a", 0.1601, 0.8727, 0.5628], ["O", "4a", 0.2403, 0.5898, 0.7595]], "relaxed_in": "r²SCAN0", "starting_structure": "a measured one from the Crystallography Open Database", "before_relaxation": {"space_group": "Pna2_1", "cell": {"a": 8.444, "b": 7.378, "c": 5.142}, "sites": [["Li", "4a", 0.0872, 0.0667, 0], ["B", "4a", 0.0097, 0.6643, 0.1448], ["B", "4a", 0.1571, 0.7485, 0.7651], ["B", "4a", 0.1943, 0.4432, 0.9481], ["O", "4a", 0.0581, 0.7978, 0.9694], ["O", "4a", 0.0865, 0.5044, 0.152], ["O", "4a", 0.1161, 0.2954, 0.8008], ["O", "4a", 0.1613, 0.8748, 0.5707], ["O", "4a", 0.2388, 0.5903, 0.7646]]}}, "values": {"volume_Å3_per_atom": 8.73, "density_g_per_cm3": 2.52, "formation_energy_eV_per_atom": -2.641, "band_gap_eV": 9.57, "least_direct_gap_eV": 9.57, "magnetic_order": "none"}, "measured": ["Measured at 293 K: a = 8.444 Å, b = 7.378 Å and c = 5.142 Å (Acta Crystallographica B, 1997; COD 2101954). The relaxed volume is 1.9% smaller. In the measured cell, the relaxed fractional coordinates put every atom within 0.06 Å of its measured place."], "notes_on_the_results": {"notes": ["Relaxed LiB₃O₅: space group Pna2_1, 36 atoms in the primitive cell, 8.73 Å³ per atom, 2.52 g/cm³", "Neighbours: Li has 4 O at 1.98 to 2.09 Å [LiO₄, with angles of 93 to 142°; 1 more O at 2.75 Å]. B1 and B2 have 3 O at 1.34 to 1.39 Å. B3 has 4 O (2 at 1.45, 1 at 1.47 and 1 at 1.48 Å). O1, O3, O4 and O5 have 2 B at 1.35 to 1.48 Å (119 to 125° apart) and 1 Li at 1.98 to 2.09 Å. O2 has 2 B at 1.34 and 1.45 Å (124° apart). The shortest Li–Li distance is 3.09 Å.", "Formation energy: −2.641 eV per atom, from bcc Li (space group Im-3m), α-rhombohedral B (space group R-3m) and O₂ molecules.", "Magnetism: no moments.", "r²SCAN had relaxed the crystal to 8.88 Å³ per atom.", "Band gap (r²SCAN0): 9.57 eV, direct, at Γ. On this structure r²SCAN's gap is 7.25 eV, and direct."]}, "run_times": {"this_calculation": ["The learned potential PET-MAD, first guess at the structure, which DFT may not use (36 atoms): 16 s on 4 vCPUs (Intel Xeon).", "r²SCAN single point, 3 runs (36 atoms): from 16 s (12 k-points) to 54 s (45 k-points, spin-polarised) on 4 vCPUs (Intel Xeon), summing to 1.9 min.", "r²SCAN single point (36 atoms, 175 k-points): 17 s on 16 vCPUs (Intel Xeon).", "r²SCAN relaxation (36 atoms, 45 k-points, 6 steps): 23 s on 16 vCPUs (AMD EPYC).", "r²SCAN0 relaxation (36 atoms, 12 k-points, 5 steps): 3.2 min on 16 vCPUs (Intel Xeon).", "r²SCAN single point with band energies (36 atoms, 36 k-points, bands at 81 k-points): 23 s on 16 vCPUs (Intel Xeon).", "r²SCAN single point with band energies (36 atoms, 36 k-points, bands at 5 k-points): 15 s on 4 vCPUs (AMD EPYC).", "r²SCAN0 single point (36 atoms, 24 k-points): 2.0 min on 16 vCPUs (Intel Xeon).", "Together these used 1.8 vCPU-hours."]}}